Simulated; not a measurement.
{"formula": "K3TlS3", "space_group": "C2/m", "property": "band gap", "method": {"name": "HSE06, without phonons or spin–orbit coupling, but for the values that name the coupling", "program": "dft", "known_error": "In our tests on 150 semiconductors to which it gave 1 to 4 eV, HSE06 missed the measured gap by 0.3 eV on average, and was up to about 1 eV too narrow in ionic ones."}, "notes": ["The change that spin–orbit coupling makes to the gap is from HSE06 made self-consistent with it."], "structure": {"cell": {"a": 8.708, "b": 13.233, "c": 7.57, "beta": 99.08}, "sites": [["K", "4g", 0, 0.1751, 0], ["K", "4h", 0, 0.2347, 0.5], ["K", "4i", 0.3916, 0, 0.1422], ["Tl", "4i", 0.1923, 0, 0.6425], ["S", "4i", 0.0997, 0, 0.3013], ["S", "8j", 0.1883, 0.3438, 0.2207]], "relaxed_in": "r²SCAN+rVV10", "starting_structure": "a calculated one from the Open Quantum Materials Database"}, "values": {"band_gap_eV": 2.87, "gap_type": "direct", "valence_top_at": "Γ", "conduction_bottom_at": "Γ", "least_direct_gap_eV": 2.87, "band_gap_with_spin_orbit_eV": 2.86, "least_direct_gap_with_spin_orbit_eV": 2.86}, "ground_state": {"method": "r²SCAN+rVV10", "program": "dft", "energy_above_hull_meV_per_atom": 0, "band_gap_eV": 2.22, "band_gap_with_spin_orbit_eV": 2.22, "magnetic_order": "none"}, "run_times": {"this_property": ["HSE06 single point with band energies (14 atoms, 3×3×3 k-mesh, bands at 5 k-points): 33 s on 16 vCPUs (Intel Xeon).", "HSE06 single point (14 atoms, 12 k-points): 12 s on 16 vCPUs (Intel Xeon).", "HSE06+SOC single point (14 atoms, 12 k-points): 58 s on 16 vCPUs (Intel Xeon).", "Together these used 27 vCPU-minutes."]}}